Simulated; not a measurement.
{"formula": "SrAu2Zn9", "space_group": "I4_1/amd", "property": "orbital make-up of the electronic states", "method": {"name": "r²SCAN, with Löwdin's projections of the states", "program": "our DFT code", "known_error": "In our tests on 61 crystals, our DFT code and VASP agreed within 0.05 eV on a centre and 1 point on a share nine times in ten, but another choice of orbitals often changes a share by 10 to 60% of itself, and typically moves a centre by 0.1 eV, or by 0.3 for an early metal's d and 0.7 for a metal's p."}, "notes": ["Our DFT code projects the states on free atoms' orbitals, made orthogonal by Löwdin's method, and our own script averages over energy, so counts and shares are approximate.", "A shell's centre is the mean energy of the middle 80% of its filled states, over all its element's atoms, and its marks are the means around their 10% and 90% points. Its count includes its share of the bonds, so a formally empty shell has one too.", "In our tests against measurement (in arXiv:1505.05245 and arXiv:2007.11150), r²SCAN put the d states of Zn and Cd 1.6 to 3.2 eV too high.", "Energies are from the Fermi level, and states are counted down to −12 eV, or −17 for Zn 3d. A shell may have gaps between its marks, so its centre is a mean and needn't be a level. Weight in a distant band can pull a mark far out, and the centre too.", "Densities of states are of both spins, and are converged to about 5%, except beside narrow peaks and in dips. Those at the Fermi level are averaged over about 0.1 eV, so beside a steep edge they take in its tail.", "The empty d shell of Sr is projected on for the shares, and not for the counts.", "The d shell of Sr is wide enough to take in part of the neighbours' states, so its weight at the Fermi level can be too high.", "These states are calculated without spin–orbit coupling, which would split Au 5d."], "caution": "Some of these results are doubtful; see the notes after them.", "structure": {"origin_choice": 2, "cell": {"a": 10.757, "c": 6.929}, "sites": [["Sr", "4a", 0, 0.75, 0.125], ["Au", "8d", 0, 0, 0.5], ["Zn", "4b", 0, 0.25, 0.375], ["Zn", "32i", 0.123, 0.0404, 0.1781]], "relaxed_in": "r²SCAN", "starting_structure": "a calculated one from the Alexandria database"}, "values": {"filled_shells": {"Au 5d": {"electrons_per_atom": 9.8, "centre_eV": -5.23, "lower_mark_eV": -7.3, "upper_mark_eV": -4.0}, "Zn 3d": {"electrons_per_atom": 10.0, "centre_eV": -7.54, "lower_mark_eV": -8.1, "upper_mark_eV": -6.9}}, "states_at_the_fermi_level_per_eV_per_atom": 0.31, "mean_states_per_eV_per_atom_in_ranges_from_the_fermi_level": {"−1.5 to 0 eV": 0.34, "−0.3 to 0 eV": 0.34, "0 to 0.3 eV": 0.23, "0 to 1.5 eV": 0.21}, "shares_at_the_fermi_level_percent": {"Sr 4d": 22, "Au 5d": 3, "Zn 3d": 1, "the rest": 73}, "states_at_the_fermi_level_per_eV_per_atom_of_its_element": {"Sr 4d": 0.83, "Au 5d": 0.06, "Zn 3d": 0.006}}, "ground_state": {"method": "r²SCAN", "program": "our DFT code", "energy_above_hull_meV_per_atom": 13, "magnetic_order": "none"}, "notes_on_the_results": {"notes": ["Within 1.5 eV of the Fermi level the density of states, per eV and atom and averaged over about 0.1 eV, is highest (0.47) at −0.40 eV. It stays above half of that from −1.78 to +0.13 eV, which reaches beyond those 1.5 eV. Within 1.5 eV of the Fermi level it is lowest (0.16) at +0.80 eV.", "The rest of the states lies in shells that aren't named, such as most elements' outer s, or in no orbital, as between the atoms. At the Fermi level it is so large that the named shells are a poor description. Most metals' empty p shells aren't projected on, so their neighbours' counts and shares take in part of that weight."]}, "run_times": {"this_property": ["Our DFT code, r²SCAN single point with density of states, 2 runs (24 atoms, 6×6×6 k-mesh, 11×11×11 k-mesh for the density of states): 55 to 72 s each on 16 vCPUs.", "Of these, the runs added for the analysis of the shells (methods run: r²SCAN) used 19 vCPU-minutes.", "Of these, the runs added for the analysis of the Fermi level (methods run: r²SCAN) used 15 vCPU-minutes.", "A calculation may also rest on runs that weren't added for it."]}}